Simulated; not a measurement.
{"formula": "MgFeAlO4", "space_group": "P4_122", "property": "band gap", "method": {"name": "HSE06, without phonons or spin–orbit coupling", "program": "dft", "known_error": "In our tests on 44 magnetic insulators of 3d metals, HSE06 missed the measured gap, mostly an edge of absorption, by 0.7 eV on average, and was usually too wide."}, "notes": ["Excitations within a partly filled d shell can absorb light far below this gap.", "The remaining notes are on the crystal's structure and ground state.", "r²SCAN+U can choose the wrong magnetic order, or give one to a crystal that really has none."], "values": {"band_gap_eV": 4.3, "gap_type": "direct", "valence_top_at": "Γ", "conduction_bottom_at": "Γ", "least_direct_gap_eV": 4.3, "sizes_of_the_largest_moments_within_atomic_spheres_μB": {"Fe": 3.88, "O": 0.15}}, "structure": {"cell": {"a": 5.823, "c": 8.172}, "sites": [["Mg", "4a", 0, 0.2509, 0], ["Fe", "4c", 0.2522, 0.2522, 0.375], ["Al", "4b", 0.5, 0.2506, 0], ["O", "8d", 0.0231, 0.266, 0.7481], ["O", "8d", 0.2654, 0.4846, 0.9834]], "relaxed_in": "r²SCAN+U (U = 2.5 eV on Fe)", "starting_structure": "a calculated one from the Open Quantum Materials Database"}, "ground_state": {"method": "r²SCAN+U", "program": "dft", "energy_above_hull_meV_per_atom": 16, "band_gap_eV": 3.19, "magnetic_order": "antiferromagnetic"}, "notes_on_the_results": {"notes": ["The valence bands are as high at X, to within 0.01 eV."]}, "run_times": {"this_property": ["HSE06 single point (28 atoms, 32 k-points, spin-polarised): 41 s on 16 vCPUs (AMD EPYC)."]}}